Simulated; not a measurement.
{"formula": "Sr2ZnAsP", "space_group": "Cmc2_1", "property": "Pockels effect", "method": {"name": "r²SCAN perturbation theory for χ⁽²⁾, the Raman tensors and the Born charges, and r²SCAN+rVV10 finite displacements for the vibrations at Γ, in a clamped cell at 0 K and at low optical frequency", "program": "The DFT code, with our own scripts for combining those by Veithen, Gonze and Ghosez's formula", "known_error": "In our tests on three crystals whose gaps in r²SCAN are under 1.5 eV, CdSe's r was 0.9 times the measured one, GaAs's 1.4 times, and CuCl's had the wrong sign."}, "notes": ["r is in Voigt's notation, with x, y and z along a, b and c. Symmetry gives the entries that aren't listed, and all change sign in the inverted crystal.", "Each largest value is over all polarisations of the light and directions of the field. The field's sense, which isn't given, is the one that makes r positive, and its parts' signs follow that.", "A field E changes the refractive index n by −n³rE/2."], "caution": "The crystal's structure or ground state is in some doubt; see the notes after the results.", "values": {"largest_r_pm_per_V": 0.84, "largest_n3r_pm_per_V": 21.3, "largest_n3r_over_the_permittivity_along_the_field_pm_per_V": 1.26, "of_the_largest_r": {"light_polarised": "at θ = 46° from z and φ = 90° from x", "field": "at θ = 84° from z and φ = −90° from x", "electrons_part_pm_per_V": 0.49, "ions_part_pm_per_V": 0.34, "clamped_permittivity_along_the_field": 16.9, "vibrations_that_give_most": [{"frequency_cm-1": 140, "part_pm_per_V": 0.68, "kinetic_energy": "49% on As and 47% on Sr"}, {"frequency_cm-1": 240, "part_pm_per_V": -0.16, "kinetic_energy": "82% on P"}]}, "r_pm_per_V": {"r42": -0.83, "r13": 0.6, "r23": 0.36, "r51": 0.21, "r33": -0.2}, "electrons_parts_pm_per_V": {"r42": -0.47, "r13": 0.19, "r23": -0.49, "r51": 0.19, "r33": 1.15}, "ions_parts_pm_per_V": {"r42": -0.37, "r13": 0.41, "r23": 0.85, "r51": 0.02, "r33": -1.35}, "refractive_indices_for_light_polarised": {"along a": 2.963, "along b": 2.897, "along c": 2.985}}, "structure": {"cell": {"a": 4.242, "b": 16.143, "c": 7.559}, "sites": [["Sr", "4a", 0, 0.0352, 0], ["Sr", "4a", 0, 0.2102, 0.3392], ["Zn", "4a", 0, 0.4053, 0.1476], ["As", "4a", 0, 0.4357, 0.7963], ["P", "4a", 0, 0.1642, 0.723]], "relaxed_in": "r²SCAN+rVV10", "starting_structure": "a calculated one from the Open Quantum Materials Database"}, "ground_state": {"method": "r²SCAN+rVV10", "program": "dft", "energy_above_hull_meV_per_atom": 0, "magnetic_order": "none"}, "notes_on_the_results": {"notes": ["The electrons' response keeps r²SCAN's own gap, which is about 0.9 eV on its k-mesh, though a mesh can miss the band edges. The cell is clamped, as above its acoustic resonances, so the part that a piezoelectric strain adds is left out.", "The product n³r is largest for about the same light and field as r.", "The ratio of n³r to the clamped permittivity along the field is largest for about the same light and field as r.", "The remaining notes are on the crystal's structure and ground state.", "At its size, the gap in r²SCAN+rVV10 is typically 20 to 40% too narrow, by our tests, and can be under half the real one."]}, "run_times": {"this_property": ["r²SCAN DFPT Raman tensors and χ⁽²⁾ with their ground state (10 atoms, 108 k-points, 1,800-point k-mesh for the density and further k-points of its own for the field's response): 12 min on 16 vCPUs (AMD EPYC).", "r²SCAN+rVV10 finite-difference Γ-point phonons with their ground state (10 atoms, 80 k-points): 73 s on 16 vCPUs (AMD EPYC).", "r²SCAN DFPT permittivity and Born charges with their ground state (10 atoms, 80 k-points, 640-point k-mesh for the density and further k-points of its own for the field's response): 1.7 min on 16 vCPUs (AMD EPYC).", "Together these used 4.0 vCPU-hours."]}}